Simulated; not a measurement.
{"reaction": "RhCl(cod) + NH3 → Rh(NH2)(cod) + HCl", "what": "Exchange of Cl in chloro(1,5-cyclooctadiene)rhodium with NH3, in the gas", "ligands": {"cod": "1,5-cyclooctadiene", "NH2": "amido"}, "about": "Each species is calculated as one uncharged molecule in vacuum, in its lowest form found, whatever its form in a real solid, liquid or vapour. Molecules are chosen to fill series, and some have never been made.", "series": ["Exchange of X in Rh(cod)X with NH3, in the gas", "Exchange of Cl in RhCl(cod) with a co-reactant, in the gas"], "method": {"program": "The DFT code, in Gaussian basis sets, with all electrons and scalar relativity (X2C).", "structures": "Shapes, conformers and spins were searched with the learned potential OrbMol-v2. The lowest few of each spin were then relaxed in PBE0-D3(BJ), which also gave the harmonic vibrations. That used x2c-TZVPPall on C and H, and the energies' basis on other atoms.", "energies": "Single points on those structures, each with a search for lower electronic states, in x2c-TZVPPall (quadruple zeta from K on) with added diffuse functions, and with no counterpoise correction. Open shells are unrestricted, and so is a singlet where that lowers it. Each species has the spin that is lowest in ωB97M-V, which is the main method. ωB97M(2) is a double hybrid. Its second-order term can fail badly for a partly filled d shell, above all in the first row.", "CCSD(T)": "On restricted Hartree–Fock orbitals, in x2c-TZVPPall, plus MP2's change on going to x2c-QZVPPall with added diffuse functions. Hf to Hg instead have cc-pwCVTZ-PP and cc-pwCVQZ-PP, with core potentials. The valence is correlated, with any shells just under it, and the rest is frozen. It isn't extrapolated to a complete basis.", "thermal_terms": "An ideal gas at 1 bar, of rigid rotors with PBE0-D3(BJ)'s unscaled harmonic vibrations. The entropy of modes under about 100 cm⁻¹ is damped by Grimme's formula. Only one conformer counts, so entropies and free energies of floppy molecules are rough. All the methods share these terms, and the spin–orbit shift.", "charges_and_bond_orders": "Intrinsic charges and spin populations come from the DFT code's own form of intrinsic atomic orbitals, and bond orders are Wiberg–Mayer indices in similar orbitals.", "spin_orbit_coupling": "Its shift is that of self-consistent two-component PBE0, in a triple-zeta basis with spin–orbit core potentials on heavy atoms. A light degenerate radical has its first-order lowering instead, and a free F, Cl or Br atom has its hydride's shift plus that lowering (an atom's from the DFT code's built-in PBE atom)."}, "check_against_measurements": "This reaction counts as unchecked, as the check had too few cases like it. On 30 measured exchange enthalpies (nearly all the mean, per ligand, of replacing all of a centre's halides, methyls or hydrides with HF or water), ωB97M-V is off by a mean of 5 kJ/mol (11%), and passes the marks that were set beforehand.", "check_of_the_search": "Of 139 random reactions that were searched again, with 2.5 times the effort and other random starts, 0 of 263 species and 2 of 32 saddles came out over 4 kJ/mol lower. The largest fall in a barrier was 41 kJ/mol (13%). The reaction enthalpies moved by a mean of 0.1 kJ/mol (0.04%). That leaves out 1 whose repeat hadn't ended.", "products_less_reactants": {"enthalpy_at_298_K_kJ_per_mol": {"ωB97M-V": 130.0, "PBE0-D3(BJ)": 130.2, "r²SCAN-D4": 126.6, "ωB97M(2)": 127.9, "CCSD(T)": 124.5}, "agreement": "The 5 values agree on its sign. They span 6 kJ/mol, or 4% of ωB97M-V's.", "its_parts_kJ_per_mol": {"ωB97M-V electronic energy": 141.0, "spin–orbit shift": 0.0, "PBE0-D3(BJ) zero-point energy": -11.0, "heating to 298 K": 0.0}, "PBE0-D3(BJ)_entropy_at_298_K_J_per_mol_K": -3, "ωB97M-V_Gibbs_energy_at_1_bar_kJ_per_mol": {"298 K": 131, "500 K": 131, "700 K": 129}, "D3(BJ)_dispersion's_part_of_PBE0's_value_kJ_per_mol": 0.5}, "barrier": {"path": "One step, in the reactant's spin, in which one molecule of the co-reactant binds to the centre, and passes a hydrogen to the leaving ligand's donor atom. No other mechanism was searched, and one may be faster. Any complex of the two reactants isn't calculated here. Where a Lewis acid meets a base such as NH3 or H2O, the barrier from their complex can be higher by 100 kJ/mol or more.", "no_result": "In 32 tries the learned potential OrbMol-v2 found no saddle point that joins these reactants and products. That doesn't show that there is none."}, "species": [{"species": "RhCl(cod)", "name": "chloro(1,5-cyclooctadiene)rhodium", "formula": "C8H12ClRh", "spin": "singlet", "spins_tried": ["singlet", "triplet"], "starts_relaxed": {"by the learned potential": 46, "by DFT, until clearly higher": 2}, "in_PBE0-D3(BJ)": {"bonds_to_the_centre": [{"ligand": "Cl", "count": 1, "distances_Å": {"Rh–Cl": 2.269}, "bond_order": 0.54, "relaxed_force_constant_N_per_m": 190, "ligand's_intrinsic_charge_e": -0.56}, {"ligand": "cod", "count": 1, "binds": "by 4 of its 4 possible donor atoms", "distances_Å": {"Rh–C": [2.048, 2.052, 2.092, 2.118]}, "sum_of_those_bonds'_orders": 2.27, "ligand's_intrinsic_charge_e": -0.03}], "angles_degrees": {"Cl–Rh–cod": [142]}, "centre's_charge_e": {"intrinsic": 0.58, "Bader": 0.53}, "dipole_moment_D": 5.31, "highest_filled_level_eV": -6.53, "orbital_gap_eV": 4.46, "zero_point_energy_kJ_per_mol": 484.4, "entropy_at_298_K_J_per_mol_K": 411, "strongest_harmonic_infrared_bands_[cm⁻¹,km/mol]": [[314, 27], [3026, 67], [3072, 60], [3112, 39], [3134, 22]], "atoms_Å": "Rh 0.000 0.000 0.000; Cl 1.674 -0.819 1.295; C 0.006 2.920 -0.471; C -1.371 2.520 -1.006; C -1.698 1.087 -0.649; C -1.459 0.003 -1.500; C -0.806 0.089 -2.856; C 0.482 0.914 -2.824; C 1.165 0.825 -1.475; C 0.960 1.759 -0.425; H 0.436 3.741 -1.058; H -0.098 3.298 0.548; H -2.132 3.182 -0.591; H -1.419 2.647 -2.089; H -2.453 0.953 0.123; H -2.057 -0.894 -1.337; H -0.569 -0.929 -3.171; H -1.506 0.485 -3.601; H 0.281 1.961 -3.060; H 1.165 0.555 -3.596; H 2.110 0.290 -1.458; H 1.771 1.861 0.291"}}, {"species": "NH3", "name": "ammonia", "formula": "H3N", "smiles": "N", "spin": "singlet"}, {"species": "Rh(NH2)(cod)", "name": "amido(1,5-cyclooctadiene)rhodium", "formula": "C8H14NRh", "spin": "singlet", "spins_tried": ["singlet", "triplet"], "starts_relaxed": {"by the learned potential": 54, "by DFT, until clearly higher": 4}, "in_PBE0-D3(BJ)": {"bonds_to_the_centre": [{"ligand": "NH2", "count": 1, "distances_Å": {"Rh–N": 1.947}, "bond_order": 0.73, "relaxed_force_constant_N_per_m": 271, "ligand's_intrinsic_charge_e": -0.43}, {"ligand": "cod", "count": 1, "binds": "by 4 of its 4 possible donor atoms", "distances_Å": {"Rh–C": [2.034, 2.059, 2.123, 2.145]}, "sum_of_those_bonds'_orders": 2.16, "ligand's_intrinsic_charge_e": -0.2}], "angles_degrees": {"N–Rh–cod": [144]}, "centre's_charge_e": {"intrinsic": 0.63, "Bader": 0.56}, "dipole_moment_D": 1.82, "highest_filled_level_eV": -5.66, "orbital_gap_eV": 4.35, "zero_point_energy_kJ_per_mol": 546.1, "entropy_at_298_K_J_per_mol_K": 413, "strongest_harmonic_infrared_bands_[cm⁻¹,km/mol]": [[578, 49], [594, 61], [3017, 90], [3065, 73], [3102, 61]], "atoms_Å": "Rh 0.000 0.000 0.000; N -0.727 -1.490 1.021; H -0.201 -2.337 1.211; H -1.138 -1.213 1.909; C 2.021 -0.862 -1.938; C 1.608 0.500 -2.515; C 0.404 1.082 -1.808; C 0.511 1.935 -0.710; C 1.799 2.412 -0.088; C 2.751 1.256 0.222; C 1.993 -0.023 0.518; C 1.705 -1.003 -0.473; H 3.087 -1.049 -2.119; H 1.480 -1.653 -2.463; H 1.387 0.387 -3.578; H 2.439 1.206 -2.455; H -0.520 1.109 -2.379; H -0.358 2.559 -0.495; H 1.543 2.920 0.845; H 2.289 3.163 -0.719; H 3.438 1.085 -0.610; H 3.376 1.515 1.079; H 2.080 -0.389 1.538; H 1.625 -2.033 -0.133"}}, {"species": "HCl", "name": "hydrogen chloride", "formula": "HCl", "smiles": "Cl", "spin": "singlet"}], "run_times": ["search over shapes, conformers and spins, with the learned potential OrbMol-v2, 4 runs (2 to 24 atoms): 9 to 256 s each on 4 vCPUs (AMD EPYC).", "PBE0-D3(BJ) relaxations and vibrations, in the DFT code, 2 runs (22 to 24 atoms): 602 to 799 s each on 8 vCPUs (AMD EPYC).", "single points in four functionals, with PBE0's charges and bond orders, in the DFT code, 2 runs (22 to 24 atoms): 567 to 1,274 s each on 8 vCPUs (AMD EPYC, Intel Xeon).", "PBE0-D3(BJ) relaxations and vibrations, in the DFT code, 2 runs (2 to 4 atoms): 4 to 7 s each on 4 vCPUs (AMD EPYC).", "single points in four functionals, with PBE0's charges and bond orders, in the DFT code, 2 runs (2 to 4 atoms): 8 to 15 s each on 4 vCPUs (AMD EPYC).", "PBE0 single points without and with spin–orbit coupling, in the DFT code, 2 runs (22 to 24 atoms): 33 to 44 s each on 8 vCPUs (AMD EPYC).", "CCSD(T) in a triple-zeta basis, and MP2 in a quadruple-zeta one, in the DFT code, 2 runs (22 to 24 atoms): 30 to 32 s each on one H200.", "PBE0 single points without and with spin–orbit coupling, in the DFT code, 2 runs (2 to 4 atoms): 3 s each on 4 vCPUs (AMD EPYC).", "CCSD(T) in a triple-zeta basis, and MP2 in a quadruple-zeta one, in the DFT code, 2 runs (2 to 4 atoms): 3 s each on 4 vCPUs (AMD EPYC).", "search for the saddle point, with the learned potential OrbMol-v2 (26 atoms): 1,022 s on 4 vCPUs (AMD EPYC)."]}